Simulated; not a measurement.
{"material": "amorphous SiO₂/largely crystalline HfO₂ with an oxide layer of 50% Ta and 50% Y, at 3.6×10¹⁴ cations/cm²", "family": "thinner and thicker dipole layers between amorphous silica and largely crystalline hafnia", "design": {"dopant": "Y", "codopant": "Ta", "share": 50, "cations": 4}, "added_cations_1e14_per_cm2": {"Ta": 1.81, "Y": 1.81}, "method": "Learned potentials made this structure. NEP89 quenched the two films, and PET-MAD relaxed them, and then, with every mass set to 25 u, melted the middle of the stack at 5000 K, held it at 3200 K for 4.5 ps, cooled it to 1400 K in 9 ps and then to 100 K, and relaxed it. r²SCAN at 500 eV (PAW, Γ point, dipole correction) then relaxed it for up to 12 steps, towards 0.12 eV/Å. Atoms tagged 0 stayed where the potentials put them, and those tagged 2 moved as one body. The undoped stacks' and crystalline oxides' values were calculated beforehand in the DFT code, with the same PAW files. A threshold shift is the vacuum step of a blank, which is the same stack with a layer of HfO₂, less this stack's. The blank's layer has as many cations as this one. What HSE06 adds to the blank is taken from a blank with eight. No cell was tested for whether bonds still join the silica to the hafnia.", "check_against_measurements": "At this dose the method failed its check. With La, Al and Y, mean shifts from the blank were 0.165 V off, where predicting no shift gives 0.166, though the three came out in the measured order. From the stack with no layer, which wasn't the check's zero, they were 0.05 V off. The measured values were interpolated or scaled from other doses, and the other elements and quantities are unchecked at this one. Measured with Ta alone, in other stacks: about +0.1 V from a cap of unknown dose (Sato et al., VLSI Symposium 2008). Measured with Y alone, in other stacks: −0.14 V for 0.1 nm of its oxide, and −0.22 V for 0.7 nm (Zheng et al., IEEE Transactions on Electron Devices, 2022).", "limits": "There is no silicon channel, gate metal or fixed charge, and the layer was put at the interface by hand. The potentials have no explicit long-range electrostatics. PET-MAD's energies favour large dipoles more than r²SCAN's do, so it probably exaggerates differences between layers. The slab's free faces can set its gap. The melt's height is fixed by an assumed volume for each oxide, which the added thickness mostly repeats.", "note": "This is one small glass. Its step scatters from glass to glass by 0.6 to 1.2 V, depending on the layer, so only the mean of many is a prediction. A state's shares are as the DFT code divides it among the atoms, and another division would give other shares.", "zero_of_the_shifts": "The blank only adds HfO₂ to HfO₂, which should shift nothing, yet its vacuum step lies 0.21 ± 0.05 V from that of the stack with no layer, for an unknown cause. So the zero of these shifts is unsure by about that much, and those from the blank were mostly more negative than the measured ones. This layer's mean shift is negative from the blank and positive from the stack with no layer, so the calculation doesn't show which way it moves a threshold.", "threshold_shift_of_all_cells_V": {"mean": -0.13, "standard_error": 0.082, "cells": 127, "mean_from_the_stack_with_no_layer": 0.084}, "r2SCAN": {"vacuum_step_hafnia_less_silica_eV": -0.176, "slab_gap_eV": 4.098, "highest_filled_state_shares": {"Si": 0.0, "O": 0.96, "Hf": 0.04, "Ta": 0.0, "Y": 0.0}, "lowest_empty_state_shares": {"Si": 0.02, "O": 0.4, "Hf": 0.26, "Ta": 0.31, "Y": 0.02}, "threshold_shift_V": -0.322, "largest_force_left_eV_per_angstrom": 0.093, "dopants": {"Ta": {"effective_coordination_number": 5.1, "oxygen_bond_angstrom": 1.933, "share_of_its_oxygens_on_Si": 0.45, "share_of_its_oxygens_on_Hf": 0.73}, "Y": {"effective_coordination_number": 4.77, "oxygen_bond_angstrom": 2.227, "share_of_its_oxygens_on_Si": 0.5, "share_of_its_oxygens_on_Hf": 0.6}}, "Si_O_Si_bridges": 42, "oxygens_on_one_Si": 12, "O_O_bonds": 0}, "structure_from_the_learned_potentials": {"cell_angstrom": [10.5, 10.5, 29.0], "elements": "Si O O Si Si Si Si O O Si Si O Si O O O O O O Si O O Si O O O O Si O Si O Si O O O O O O Si O O O Si O Si O Si Si O Si O Si Si O O Si O O O O O O O Si O Si O O O O O O O O O O Hf O O O O O O Hf Hf O Hf Hf Hf Hf O Hf O O Hf Hf Hf O O O O O O Hf Hf O O O O O O O Hf O O Hf O O O O O Hf O Hf O O O O O O O Hf O Hf O Hf Hf O O O Hf O Hf Hf O O O O O O Ta Ta O Y Y O", "tags": "111001111100101010001101100110101000101010111000011100101001101101110101111211211211111112111211211121221121112122111221211122121221121121112211111111111111", "positions_angstrom": [[7.741, 1.248, 14.888], [4.292, 4.393, 10.731], [3.693, 8.745, 12.148], [3.596, 3.694, 6.707], [5.059, 10.08, 8.527], [7.527, 3.46, 12.783], [2.19, 9.173, 12.571], [0.065, 0.204, 14.902], [8.862, 4.261, 16.617], [9.551, 9.885, 13.927], [6.963, 6.134, 8.294], [6.933, 4.547, 8.585], [10.114, 9.597, 11.056], [4.485, 0.013, 5.316], [6.029, 3.674, 13.347], [4.47, 0.942, 7.83], [2.33, 0.357, 12.663], [0.477, 1.61, 7.974], [4.698, 9.013, 7.379], [1.615, 8.083, 7.165], [2.566, 4.9, 12.814], [10.306, 5.877, 9.423], [4.222, 6.594, 6.659], [0.337, 4.455, 11.574], [7.67, 3.432, 11.117], [10.227, 4.294, 7.316], [6.672, 10.283, 8.693], [4.915, 9.52, 11.421], [3.605, 2.323, 13.489], [5.058, 1.201, 6.313], [8.125, 2.167, 13.601], [3.952, 9.093, 5.915], [10.23, 0.126, 9.838], [4.401, 7.62, 5.379], [2.312, 8.982, 5.956], [0.42, 6.954, 7.093], [1.044, 8.874, 11.447], [8.428, 6.353, 7.591], [4.245, 3.134, 9.76], [5.656, 6.439, 7.402], [9.721, 10.402, 12.401], [4.059, 3.789, 8.254], [3.589, 1.4, 12.16], [3.339, 2.053, 10.679], [7.148, 3.209, 9.558], [4.502, 2.638, 5.863], [7.608, 0.792, 7.794], [0.862, 3.185, 7.791], [8.03, 2.126, 8.666], [7.535, 7.858, 10.916], [9.747, 8.269, 13.926], [0.955, 5.027, 10.19], [9.959, 5.845, 7.832], [2.048, 3.235, 6.69], [8.0, 6.948, 12.167], [10.395, 0.1, 8.227], [6.951, 7.046, 9.652], [1.39, 3.783, 9.217], [3.802, 5.15, 6.058], [4.402, 9.65, 9.899], [4.944, 0.5, 12.084], [8.996, 0.065, 7.365], [0.805, 3.301, 13.974], [3.446, 5.477, 11.558], [0.916, 9.347, 7.966], [0.994, 4.584, 13.068], [5.717, 2.469, 9.732], [6.352, 8.813, 11.532], [6.688, 1.162, 6.478], [2.248, 5.961, 10.524], [2.917, 7.122, 7.574], [4.56, 6.433, 12.133], [3.101, 0.245, 19.39], [1.526, 3.445, 18.943], [8.511, 1.532, 16.331], [6.708, 0.277, 23.684], [0.898, 7.352, 15.374], [0.87, 2.194, 16.75], [8.638, 6.054, 22.044], [6.877, 9.971, 16.802], [7.048, 6.535, 14.62], [9.902, 4.013, 21.302], [6.402, 3.751, 16.17], [7.341, 5.651, 16.432], [9.529, 7.591, 17.983], [0.752, 8.506, 19.028], [2.687, 1.795, 17.892], [3.406, 5.495, 16.856], [0.119, 2.394, 20.311], [5.236, 5.854, 22.553], [9.101, 7.57, 19.991], [5.545, 2.273, 20.693], [3.328, 7.93, 20.045], [3.549, 9.445, 22.512], [6.807, 10.028, 18.776], [10.306, 5.952, 20.748], [7.575, 7.632, 21.337], [4.019, 2.604, 19.408], [6.112, 1.331, 15.099], [1.898, 10.425, 17.119], [6.62, 4.855, 23.527], [8.056, 10.221, 14.417], [0.34, 7.555, 21.808], [5.468, 9.896, 22.493], [2.685, 8.872, 18.375], [6.392, 8.308, 19.742], [7.382, 2.72, 21.594], [6.241, 6.033, 20.846], [6.533, 1.618, 18.802], [8.864, 9.788, 18.643], [1.96, 2.517, 21.428], [9.377, 2.937, 18.749], [2.712, 0.589, 21.256], [6.034, 7.924, 22.664], [4.154, 5.141, 14.985], [5.795, 6.39, 18.908], [5.308, 6.407, 16.884], [6.354, 0.309, 20.876], [4.594, 4.141, 21.53], [3.812, 1.229, 16.084], [3.482, 6.585, 23.055], [2.973, 4.186, 20.343], [10.431, 8.74, 16.569], [10.381, 0.257, 17.214], [8.517, 9.311, 21.955], [9.861, 0.845, 21.399], [1.342, 5.422, 16.287], [8.873, 2.441, 23.633], [0.32, 5.96, 13.75], [1.809, 5.68, 21.021], [4.429, 1.331, 22.08], [0.186, 4.126, 17.365], [3.903, 5.422, 18.896], [8.15, 0.97, 22.514], [4.655, 9.554, 17.788], [10.194, 9.372, 20.631], [8.275, 4.096, 22.728], [10.318, 5.776, 18.635], [0.535, 0.801, 19.104], [7.593, 7.088, 17.82], [2.432, 7.712, 21.811], [1.427, 9.644, 21.56], [7.625, 2.952, 17.725], [4.869, 3.201, 14.967], [8.523, 4.651, 13.339], [4.803, 9.035, 14.819], [6.857, 4.707, 18.5], [1.948, 8.419, 13.985], [3.378, 3.477, 16.774], [9.312, 6.586, 15.824], [5.157, 10.27, 16.076], [8.818, 6.452, 13.793], [8.908, 8.628, 10.561], [1.752, 1.592, 14.702], [4.949, 6.972, 14.091], [2.558, 7.532, 16.767]]}, "structure_after_r2SCAN": {"cell_angstrom": [10.5, 10.5, 29.0], "elements": "Si O O Si Si Si Si O O Si Si O Si O O O O O O Si O O Si O O O O Si O Si O Si O O O O O O Si O O O Si O Si O Si Si O Si O Si Si O O Si O O O O O O O Si O Si O O O O O O O O O O Hf O O O O O O Hf Hf O Hf Hf Hf Hf O Hf O O Hf Hf Hf O O O O O O Hf Hf O O O O O O O Hf O O Hf O O O O O Hf O Hf O O O O O O O Hf O Hf O Hf Hf O O O Hf O Hf Hf O O O O O O Ta Ta O Y Y O", "tags": "111001111100101010001101100110101000101010111000011100101001101101110101111211211211111112111211211121221121112122111221211122121221121121112211111111111111", "positions_angstrom": [[7.55, 1.282, 14.781], [4.084, 4.241, 10.817], [3.569, 8.696, 12.085], [3.596, 3.694, 6.707], [5.059, 10.08, 8.527], [7.445, 3.51, 12.722], [2.068, 9.189, 12.484], [-0.129, 0.321, 14.775], [8.614, 4.351, 16.437], [9.381, 9.955, 13.824], [6.963, 6.134, 8.294], [6.933, 4.547, 8.585], [10.016, 9.614, 11.002], [4.485, 0.013, 5.316], [5.931, 3.728, 13.227], [4.47, 0.942, 7.83], [2.208, 0.36, 12.522], [0.477, 1.61, 7.974], [4.698, 9.013, 7.379], [1.615, 8.083, 7.165], [2.555, 5.436, 12.753], [10.297, 5.893, 9.412], [4.222, 6.594, 6.659], [0.456, 4.561, 11.539], [7.666, 3.465, 11.074], [10.227, 4.294, 7.316], [6.672, 10.283, 8.693], [4.827, 9.489, 11.404], [3.451, 2.391, 13.279], [5.058, 1.201, 6.313], [8.015, 2.207, 13.53], [3.952, 9.093, 5.915], [10.22, 0.163, 9.821], [4.401, 7.62, 5.379], [2.312, 8.982, 5.956], [0.42, 6.954, 7.093], [0.917, 8.842, 11.386], [8.428, 6.353, 7.591], [4.197, 3.082, 9.734], [5.656, 6.439, 7.402], [9.596, 10.459, 12.304], [4.059, 3.789, 8.254], [3.476, 1.378, 12.031], [3.283, 1.912, 10.498], [7.133, 3.21, 9.541], [4.502, 2.638, 5.863], [7.608, 0.792, 7.794], [0.862, 3.185, 7.791], [8.03, 2.126, 8.666], [7.454, 7.898, 10.854], [9.594, 8.345, 13.824], [1.001, 5.08, 10.12], [9.959, 5.845, 7.832], [2.048, 3.235, 6.69], [7.962, 6.942, 12.037], [10.395, 0.1, 8.227], [6.881, 7.094, 9.594], [1.39, 3.783, 9.217], [3.802, 5.15, 6.058], [4.364, 9.625, 9.87], [4.824, 0.464, 12.068], [8.996, 0.065, 7.365], [0.943, 3.545, 13.928], [3.467, 5.602, 11.379], [0.916, 9.347, 7.966], [1.048, 4.834, 13.026], [5.699, 2.487, 9.742], [6.286, 8.831, 11.526], [6.688, 1.162, 6.478], [2.307, 6.034, 10.298], [2.917, 7.122, 7.574], [4.708, 6.49, 11.782], [2.901, 0.313, 19.215], [1.275, 3.585, 18.746], [8.302, 1.587, 16.221], [6.442, 0.395, 23.482], [0.728, 7.48, 15.278], [0.636, 2.302, 16.562], [8.372, 6.171, 21.842], [6.638, 10.079, 16.64], [6.861, 6.596, 14.438], [9.636, 4.131, 21.101], [6.183, 3.804, 16.032], [7.082, 5.735, 16.27], [9.269, 7.686, 17.798], [0.488, 8.628, 18.845], [2.426, 1.888, 17.734], [3.196, 5.532, 16.668], [-0.128, 2.514, 20.14], [4.97, 5.971, 22.352], [8.835, 7.685, 19.797], [5.271, 2.398, 20.501], [3.092, 8.008, 19.852], [3.282, 9.562, 22.31], [6.575, 10.164, 18.603], [10.037, 6.066, 20.556], [7.308, 7.749, 21.136], [3.728, 2.692, 19.239], [5.92, 1.375, 14.921], [1.671, 10.527, 16.942], [6.354, 4.972, 23.326], [7.876, 10.262, 14.297], [0.074, 7.672, 21.606], [5.202, 10.014, 22.292], [2.436, 8.977, 18.198], [6.141, 8.436, 19.537], [7.116, 2.838, 21.392], [5.972, 6.155, 20.639], [6.255, 1.74, 18.616], [8.624, 9.954, 18.489], [1.694, 2.634, 21.227], [9.144, 3.035, 18.566], [2.446, 0.706, 21.054], [5.768, 8.042, 22.462], [4.013, 5.163, 14.824], [5.529, 6.53, 18.719], [5.08, 6.468, 16.698], [6.087, 0.427, 20.675], [4.328, 4.258, 21.329], [3.591, 1.271, 15.86], [3.215, 6.703, 22.854], [2.704, 4.314, 20.147], [10.194, 8.86, 16.419], [10.146, 0.383, 17.053], [8.25, 9.428, 21.753], [9.594, 0.963, 21.197], [1.141, 5.51, 16.145], [8.607, 2.558, 23.431], [0.204, 6.106, 13.668], [1.543, 5.797, 20.82], [4.162, 1.449, 21.878], [-0.056, 4.227, 17.173], [3.656, 5.509, 18.696], [7.884, 1.087, 22.313], [4.388, 9.585, 17.556], [9.928, 9.472, 20.463], [8.008, 4.214, 22.527], [10.052, 5.883, 18.447], [0.388, 0.975, 18.905], [7.334, 7.181, 17.642], [2.165, 7.83, 21.61], [1.161, 9.761, 21.358], [7.385, 3.069, 17.589], [4.698, 3.236, 14.802], [8.444, 4.69, 13.286], [4.683, 9.026, 14.62], [6.613, 4.817, 18.337], [1.807, 8.526, 13.922], [3.162, 3.52, 16.594], [9.11, 6.686, 15.726], [4.927, 10.3, 15.87], [8.678, 6.504, 13.712], [8.802, 8.692, 10.46], [1.6, 1.673, 14.558], [4.739, 6.973, 13.834], [2.351, 7.612, 16.62]]}, "run_times": ["melt and quench of 2 cells with the learned potential PET-MAD, 64 runs (156 atoms): 2,221 to 5,518 s each on 4 vCPUs (AMD EPYC, Intel Xeon).", "r²SCAN relaxation, 127 runs (156 atoms): 96 to 543 s each on 16 vCPUs (AMD EPYC, Intel Xeon).", "HSE06 single point, 4 runs (156 atoms): 345 to 803 s each on 16 vCPUs (AMD EPYC, Intel Xeon)."]}